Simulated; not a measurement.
{"formula": "NbVGa2", "space_group": "P4/mmm", "property": "magnetic ground state among collinear orders", "method": {"name": "r²SCAN", "program": "dft", "known_error": "On metals of V to Ni other than oxides and halides in our tests, it told rightly whether a magnet has a net moment or is an antiferromagnet in 82 of 96, made strong magnets' net moments 14% too large on average, and gave moments to 13 of 22 that have no magnetic order. Its competing phases and elements may have used any of our builds. Put on one zero, their energies agreed within 0.13 meV per atom in nine of ten, but about one magnetic run in fifty ended in another state."}, "notes": ["The moments are spins alone, and a site's is that within a sphere whose radius is about 0.4 of its atom's shortest bond.", "Plain r²SCAN's moments in the antiferromagnetic metals that we tested were about right where the measured ones are large, but 1 to 2 μB too high where those are about 2 μB or less. Plain r²SCAN also gives moments, small or large, to many metals that have no magnetic order."], "caution": "Some of these results are doubtful; see the notes after them.", "structure": {"cell": {"a": 3.876, "c": 4.052}, "sites": [["Nb", "1a", 0, 0, 0], ["V", "1c", 0.5, 0.5, 0], ["Ga", "2e", 0, 0.5, 0.5]], "relaxed_in": "r²SCAN", "starting_structure": "a calculated one from the Alexandria database"}, "values": {"magnetic_order": "antiferromagnetic", "kind_of_order_is_decided_in_this_method": true, "net_moment_μB_per_formula_unit": 0.0, "site_moments_μB": {"V": [1.16, -1.16]}, "list_of_orders": [{"order": "the ground state's order (spins opposed in all of the V–V pairs at 3.85 Å and none at 4.09 Å)", "energy_meV_per_magnetic_atom": -54}, {"order": "spins opposed in none of the V–V pairs at 3.85 Å and all at 4.09 Å (0.7 μB on V)", "energy_meV_per_magnetic_atom": -14.0}, {"order": "parallel spins (0.7 μB on V)", "energy_meV_per_magnetic_atom": 0}, {"order": "spins opposed in all of the V–V pairs at 3.85 Å and all at 4.09 Å (0.6 μB on V)", "energy_meV_per_magnetic_atom": 4.1}]}, "ground_state": {"method": "r²SCAN", "program": "dft", "energy_above_hull_meV_per_atom": 73}, "notes_on_the_results": {"notes": ["By their coarse meshes of k-points, the list's energies can be several meV off.", "Spins are opposed in all of the V–V pairs at 3.88 Å and in none at 4.05 Å. The spins form alternating (110) layers, 2.7 Å apart.", "This is the lowest state found from seven collinear starts. The list's distances and energies, per V, are from rougher runs with fewer k-points, on the structure relaxed from parallel spins. With the two compared states relaxed and with the full k-points, this state lies 60 meV per V below parallel spins. The list leaves out further states, from +13.0 up."]}}